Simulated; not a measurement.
{"formula": "CuAu3", "space_group": "Pm-3m", "property": "surface energy and work function", "of": {"face": "(1 1 0)", "termination": "half a plane of CuAu, with 2 Au at 1.42 Å beneath it as cut"}, "method": {"name": "r²SCAN on a slab", "program": "dft", "known_error": "In our r²SCAN tests, work functions were 0.2 eV too low on average and up to 0.7 (37 faces of 16 crystals), and five elements' mean surface energies within 21% of measurement; compounds' are untested."}, "notes": ["The surface stress is rough: in our test on one face of a metal, it went from 0.8 to 1.9 N/m with the mesh and the thickness.", "The cut leaves half of one plane on each side, and a face that ends in a whole plane can have very different values.", "The cut breaks 26.4 Au–Au (2.84 Å) and 26.4 Cu–Au (2.84 Å) bonds per nm², for the two new faces together.", "The slab is bare and stoichiometric. A learned potential (PET-OMat) chose its cut and starting positions, from which r²SCAN relaxed it. A reconstruction may have been missed, and no other thickness was tried.", "The values leave out spin–orbit coupling.", "The remaining notes are on the crystal's structure and ground state.", "A real form can lie above another if it is made at high pressure or temperature. DFT can also misrank two forms, as r²SCAN puts rutile above anatase, and hcp Co above bcc."], "caution": "The crystal's structure or ground state is in some doubt; see the notes after the results.", "values": {"surface_energy_J_per_m2": 1.11, "work_function_eV": 4.91, "tensile_surface_stress_averaged_over_directions_N_per_m": 1.9, "outer_atoms_move_out_from_slab_middle_A": {"Cu": -0.43, "Au": -0.3}}, "structure": {"cell": {"a": 4.01}, "sites": [["Cu", "1a", 0, 0, 0], ["Au", "3c", 0, 0.5, 0.5]], "relaxed_in": "r²SCAN", "starting_structure": "a measured one from the Crystallography Open Database", "slab": {"atoms": 48, "thickness_A": 17.0, "surface_cell": {"a": 5.67, "b": 8.02, "gamma": 90.0}}}, "ground_state": {"method": "r²SCAN", "program": "dft", "energy_above_hull_meV_per_atom": 13, "magnetic_order": "none"}, "notes_on_the_results": {"notes": ["Another cut of this face gives 1.19 J/m², as the mean of its two sides.", "Another cut of this face gives 1.15 J/m².", "The remaining notes are on the crystal's structure and ground state.", "Another structure of this formula, one from Alexandria in space group P4/mmm, lies 10 meV per atom below the crystal."]}, "run_times": {"this_property": ["The learned potential PET-OMat, screening and relaxations of candidate slabs, 3 runs (at most 112 atoms): from 23 s (1 face) to 93 s (8 faces) on 16 vCPUs, summing to 2.6 min.", "r²SCAN relaxation in a fixed cell, 6 runs (cell with vacuum): from 46 s (28 atoms, 49 k-points, 4 steps) to 12 min (48 atoms, 35 k-points, 4 steps) on 16 vCPUs, summing to 25 min.", "r²SCAN single point, 5 runs (cell with vacuum): from 30 s (28 atoms, 100 k-points) to 4.7 min (48 atoms, 70 k-points) on 16 vCPUs, summing to 12 min.", "r²SCAN single point, 6 runs: from 11 s (4 atoms, 3,332 k-points) to 86 s (4 atoms, 3,220 k-points) on 4 vCPUs, summing to 4.5 min.", "Together these used 11 vCPU-hours.", "These runs were for 6 cuts of its faces together."]}}